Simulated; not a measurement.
{"formula": "Y2Co5Zn5", "space_group": "Pmmm", "property": "magnetocrystalline anisotropy and orbital moments", "method": {"name": "r²SCAN with spin–orbit coupling, in the projected form, by second variation, summed by tetrahedra, without the spins' canting", "program": "dft", "known_error": "On 20 ferromagnetic metals in our tests, given their measured structures and orders, it had the measured easy direction for 16 and the anisotropy constant within a factor of two for 10, but another order can reverse its sign. r²SCAN has no unique form for spins that can tilt. On 60 random magnets with small cells, in the DFT code but with smearing, older PAW data and coarser k-meshes, the spin–orbit part in its multicollinear form, which we trust less, differed from the projected form's by a median of 21%, and had the other sign for 6."}, "notes": ["These values belong to the calculated collinear order, which may well not be the real one, and another order would have others.", "The anisotropy field is 2K/M, the magnetic hardness is √(K/μ₀M²), and the bound on the energy product is for a coercivity as large as that field.", "The anisotropy is for 0 K, and includes the dipolar energy. We haven't tested the orbital moments against measurements.", "An element's sites are numbered as they come in the structure.", "The remaining notes are on the crystal's structure and ground state.", "r²SCAN puts the magnetic metals Cr, Fe and Co too low in energy beside many of their compounds, so one that has been made can seem unstable, most of all where that element is among its competing phases.", "r²SCAN can give a metal moments that are too large, or that the real one lacks, and can choose the wrong order."], "caution": "Some of these results are doubtful; see the notes after them.", "values": {"anisotropy_constant_MJ_per_m3": 0.11, "anisotropy_energy_meV_per_magnetic_atom": 0.026, "easy_axis": "a", "hard_axis": "b", "direction_is_clear_of_the_k_point_error": true, "anisotropy_field_T": 0.66, "magnetic_hardness_parameter": 0.87, "bound_on_the_energy_product_kJ_per_m3": 38, "spin_magnetisation_T": 0.43, "orbital_moments_μB": {"spins along a": {"Y1": -0.008, "Y2": -0.011, "Co1": 0.089, "Co2": 0.088, "Zn3": 0.001}, "spins along c": {"Y1": -0.008, "Y2": -0.012, "Co1": 0.088, "Co2": 0.081, "Zn3": -0.002}}}, "structure": {"cell": {"a": 4.103, "b": 4.946, "c": 8.875}, "sites": [["Y", "1a", 0, 0, 0], ["Y", "1g", 0, 0.5, 0.5], ["Co", "1d", 0.5, 0, 0.5], ["Co", "4v", 0.5, 0.2508, 0.2578], ["Zn", "1f", 0.5, 0.5, 0], ["Zn", "2q", 0, 0, 0.3289], ["Zn", "2r", 0, 0.5, 0.1783]], "relaxed_in": "r²SCAN", "starting_structure": "a calculated one from the Alexandria database"}, "ground_state": {"method": "r²SCAN", "program": "dft", "energy_above_hull_meV_per_atom": 74, "magnetic_order": "ferromagnetic", "kind_of_order_is_decided_in_this_method": false}, "notes_on_the_results": {"notes": ["Spin–orbit coupling is added to the collinear state by second variation. In r²SCAN the spin moments within atomic spheres are Y1 −0.13, Y2 −0.14, Co1 1.82, Co2 1.62, Zn1 −0.04, Zn2 −0.03 μB.", "The easiest direction is a. Spins along c cost 0.0255 meV per magnetic atom more, and along b, the hardest, 0.0438. The barrier between the first two is K = 0.113 MJ/m³, to within about 0.039 from the k-points and how they are summed.", "In meV per magnetic atom, the energy along c less that along a is made of +0.0181 from spin–orbit coupling in second variation with smearing, +0.0176 from removing the smearing and −0.0102 from the dipolar fields between the atoms (without a sample's shape). Half the change in each element's spin–orbit energy is Y −0.0042, Co +0.0685, Zn −0.0467. That splits what two elements cause together equally between them, and would add up to the first part if second order were exact. The shares leave out what removing the smearing adds, so they are at best a rough guide to which element causes the anisotropy.", "Orbital moments are means over a site's atoms, projected on orthogonalised (Löwdin) atomic orbitals, in second variation, and positive where parallel to the atom's spin.", "The elements' parts nearly cancel, so second variation may be far off a self-consistent result.", "The dipolar part is summed over the spin density of the run without spin–orbit coupling. It leaves out each atom's field on itself, taking an atom to be all the points that lie nearest to it. With touching spheres as the atoms, it would be −0.0084 meV per magnetic atom, in place of −0.0102.", "In its projected form, r²SCAN sees the spin density only along the direction that is being tested, so a tilt of the spins away from that direction has no exchange field. Symmetry lets the spins cant when they lie along some of these directions. The projected form leaves out the energy of that canting, which can exceed the whole anisotropy, and reverse its sign.", "The finest k-mesh has 1,728 points. The directions' energies are summed on it by tetrahedra, which have no smearing but converge more slowly with the k-mesh. The density, the spin and orbital moments and the elements' shares have a Gaussian smearing of 0.1 eV. The PAW data and the cutoff, of 561 eV, are the defaults of the DFT code.", "The remaining notes are on the crystal's structure and ground state.", "The magnetic order is undecided, since the lowest states are too close to rank with confidence."]}, "run_times": {"this_property": ["r²SCAN single point (12 atoms, 216 k-points, spin-polarised): 90 s on 4 vCPUs (Intel Xeon).", "NumPy and SciPy, dipolar sum over the spin density: 16 s on 4 vCPUs (Intel Xeon).", "r²SCAN single point with force-theorem magnetic anisotropy, continued from the converged state (12 atoms, 216 k-points, 1,728-point k-mesh for the non-self-consistent bands, spin-polarised): 13 min on 4 vCPUs (Intel Xeon).", "Together these used 61 vCPU-minutes."]}}